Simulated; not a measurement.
{"formula": "Tl4OsO5", "space_group": "I4", "property": "relaxed structure and formation energy", "method": {"name": "r²SCAN+rVV10", "program": "our DFT code", "known_error": "On crystals of molecules or chains in our tests, it missed measured formation enthalpies by 0.07 eV per atom and volumes by 3% on average. Its competing phases and elements may have used any of our builds. Put on one zero, their energies agreed within 0.13 meV per atom in nine of ten, but about one magnetic run in fifty ended in another state."}, "notes": ["The values with spin–orbit coupling rest on a further run, with no atom moved. All the others leave it out. In our tests on six compounds, our DFT code and VASP differed by 0.01 eV per atom on average in the coupling's effect on the formation energy.", "The hull is built from a list of measured and predicted phases of these elements, in the same method. Most of those were relaxed by a learned potential and then loosely by DFT, which in a few left the potential's cell as it was.", "In our tests the cohesive energies of 22 transition metals missed by 0.4 eV per atom on average, and a compound carries its elements' errors in proportion.", "Without spin–orbit coupling, which lowers free atoms of Tl, Pb, Bi and Po, the cohesive energy is too high.", "The cohesive energy is relative to free atoms, and not to free molecules.", "A label such as O1 counts that element's sites, in the structure's order.", "The formation energy is relative to hcp Tl, hcp Os and O₂ molecules.", "Another structure of this formula may hold other molecules, as an isomer does, and then isn't a form of the same compound."], "caution": "Some of these results are doubtful; see the notes after them.", "structure": {"cell": {"a": 8.466, "c": 5.249}, "sites": [["Tl", "8c", 0.1267, 0.3398, 0], ["Os", "2a", 0, 0, 0.3823], ["O", "2a", 0, 0, 0.0578], ["O", "8c", 0.0895, 0.1947, 0.4906]], "relaxed_in": "r²SCAN+rVV10", "before_relaxation": {"source": "a calculated one from the Alexandria database", "space_group": "I4", "cell": {"a": 8.779, "c": 5.811}, "sites": [["Tl", "8c", 0.1427, 0.3541, 0], ["Os", "2a", 0, 0, 0.3456], ["O", "2a", 0, 0, 0.049], ["O", "8c", 0.0857, 0.1896, 0.4495]]}}, "values": {"formation_energy_eV_per_atom": -0.873, "energy_above_hull_meV_per_atom": 75, "cohesive_energy_eV_per_atom": 4.1, "band_gap_eV": 0.51, "gap_is_direct": false, "least_direct_gap_eV": 0.59, "density_g_per_cm3": 9.6, "volume_Å3_per_atom": 18.81, "magnetic_order": "none", "formation_energy_with_spin_orbit_eV_per_atom": -0.827, "band_gap_with_spin_orbit_eV": 0.47, "least_direct_gap_with_spin_orbit_eV": 0.61, "dimensions_of_bonding": 0, "is_polar": true, "nearest_neighbours_Å": {"Os–O": 1.7, "Tl–O": 2.42}, "neighbours": {"Tl": "4 O at 2.42 to 2.96 Å [TlO₄, all to one side, with angles of 61 to 128°; 1 more O at 3.09 Å]", "Os": "5 O (1 at 1.70 and 4 at 1.90 Å) [OsO₅ square pyramid]", "O1": "1 Os at 1.70 Å", "O2": "1 Os at 1.90 Å and 4 Tl at 2.42 to 2.96 Å"}, "shortest_distances_of_other_pairs_Å": {"Tl–Tl": 3.46, "Tl–Os": 3.49}, "lowest_mixture_of_other_formulas": [{"formula": "Tl5OsO6", "space_group": "C2/m", "share_of_atoms": 0.6, "formation_energy_eV_per_atom": -0.931, "structure_is_from": "Alexandria"}, {"formula": "TlOsO3", "space_group": "Cc", "share_of_atoms": 0.25, "formation_energy_eV_per_atom": -1.096, "structure_is_by_analogy": true}, {"formula": "Tl2O", "space_group": "R-3m", "share_of_atoms": 0.15, "formation_energy_eV_per_atom": -0.68, "structure_is_from": "the Materials Project"}], "energy_above_that_mixture_meV_per_atom": 62}, "notes_on_the_results": {"notes": ["DFT reaches this structure both by itself and after a learned potential has taken the relaxation's first steps. No distortion of lower symmetry was looked for, except any that an order of spins or orbitals brings, so the crystal may be unstable against one.", "With a gap as narrow as this crystal's, r²SCAN+rVV10 can put the wrong valley lowest, as it does in Ge.", "Through its 4 O, Tl shares edges with 2 Tl and 1 Os, and corners with 8 Tl (Tl–O–Tl 80 to 151°) and 2 Os. Through its 5 O, Os shares edges with 4 Tl, and corners with 8 Tl.", "The strongest bonds, judged by their lengths, form separate Tl₄OsO₅ groups, and the shortest contact between those is Tl–O at 2.87 Å.", "The crystal lies 75 meV per atom above another structure of this formula, one from our own calculations in space group I4/m. That structure has a formation energy of −0.948 eV per atom and 17.1 Å³ per atom, and is listed with 10 atoms in its primitive cell. On its own mesh of k-points, that structure's gap is zero in r²SCAN+rVV10 (a full calculation may find another magnetic order, and a gap that differs by about 1 eV).", "No moments survive from a start with parallel spins. The first, coarse run had moments, which died in the relaxation.", "The band gap is indirect, from a point near k = (0.42, 0.17, 0) to the zone-boundary point k = (0.5, 0, 0.5). The least direct gap lies at the zone-boundary point k = (0.5, 0, 0.5). Here k is in the reciprocal axes of the conventional cell.", "Spin–orbit coupling changes the gap by at most a third, and on average narrows the direct gaps by under a third of the least one, so the bands are taken not to be inverted by it.", "In our tests on crystals of molecules, so narrow a gap in r²SCAN+rVV10 was typically 25 to 40% narrower than HSE06's."]}, "run_times": {"relaxation_and_ground_state": ["The learned potential PET-MAD, first guess at the structure, which DFT may not use (10 atoms): 20 s on 4 vCPUs (Intel Xeon).", "Our DFT code, r²SCAN+rVV10 single point, 5 runs (10 atoms): from 11 s (81 k-points) to 19 s (256 k-points) on 4 vCPUs (Intel Xeon), summing to 81 s.", "Our DFT code, r²SCAN+rVV10 relaxation, 3 runs (10 atoms): from 10 s (256 k-points, 2 steps) to 29 s (180 k-points, spin-polarised, 9 steps) on 16 vCPUs (Intel Xeon), summing to 64 s.", "Our DFT code, r²SCAN+rVV10 relaxation, 2 runs (10 atoms, 45 k-points): 10 s (2 steps) and 20 s (9 steps) on 4 vCPUs (Intel Xeon).", "Our DFT code, r²SCAN+rVV10 single point with band energies, 2 runs (10 atoms, 160 k-points): 9 s (bands at 55 k-points) and 10 s (bands at 108 k-points) on 16 vCPUs (Intel Xeon).", "Our DFT code, r²SCAN+rVV10+SOC single point with band energies, 2 runs (10 atoms, 81 k-points): 10 s (bands at 10 k-points) and 28 s (with a search for the band edges over many further k-points) on 16 vCPUs (Intel Xeon).", "Together these used 41 vCPU-minutes."]}}